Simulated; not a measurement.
{"formula": "Mn2Zr3Se8", "space_group": "C2/m", "property": "relaxed structure and formation energy", "method": {"name": "r²SCAN+rVV10", "program": "dft", "known_error": "On compounds with a large volume per atom in our tests, it missed measured formation enthalpies by 0.06 eV per atom and volumes by 1.7% on average. Its competing phases and elements may have used one too. Put on one zero, their energies agreed within 0.13 meV per atom in nine of ten, but about one magnetic run in fifty ended in another state."}, "notes": ["A learned potential took the relaxation's first steps, and DFT finished it. No distortion of lower symmetry was looked for, except any that an order of spins or orbitals brings, so the crystal may be unstable against one.", "The hull is built from a list of measured and predicted phases of these elements, in the same method. Most of those were relaxed by a learned potential and then loosely by DFT, which in a few left the potential's cell as it was.", "In our tests the cohesive energies of 22 transition metals missed by 0.4 eV per atom on average, and a compound carries its elements' errors in proportion.", "A label such as Zr1 counts that element's sites, in the structure's order.", "The formation energy is relative to antiferromagnetic δ-Mn (lower in r²SCAN+rVV10 than its usual form), ω-Zr (lower in r²SCAN+rVV10 than its usual form) and trigonal Se.", "Our list of phases has no other structure of this formula, so none was compared.", "Its gap is called direct or indirect in the zone of the magnetic cell, which is twice as large as the crystal's primitive cell and folds its bands.", "Without a U, the gap in r²SCAN+rVV10 of a compound with moments on an open d shell can be several times too narrow.", "r²SCAN+rVV10 can choose the wrong magnetic order, or give one to a crystal that really has none."], "caution": "Some of these results are doubtful; see the notes after them.", "structure": {"cell": {"a": 13.296, "b": 7.658, "c": 6.62, "beta": 110.38}, "sites": [["Mn", "4i", 0.2524, 0, 0.4919], ["Zr", "2a", 0, 0, 0], ["Zr", "4h", 0, 0.2607, 0.5], ["Se", "4i", 0.1245, 0, 0.7567], ["Se", "4i", 0.3741, 0, 0.2542], ["Se", "8j", 0.125, 0.2455, 0.2543]], "relaxed_in": "r²SCAN+rVV10", "before_relaxation": {"source": "a calculated one from the Alexandria database", "space_group": "C2/m", "cell": {"a": 13.199, "b": 7.847, "c": 6.702, "beta": 93.84}, "sites": [["Mn", "4i", 0.1981, 0, 0.353], ["Zr", "2a", 0, 0, 0], ["Zr", "4h", 0, 0.2566, 0.5], ["Se", "4i", 0.1222, 0, 0.6881], ["Se", "4i", 0.3846, 0, 0.3226], ["Se", "8j", 0.1158, 0.2476, 0.1819]]}}, "values": {"formation_energy_eV_per_atom": -1.323, "energy_above_hull_meV_per_atom": 51, "cohesive_energy_eV_per_atom": 4.9, "band_gap_eV": 0.6, "gap_is_direct": false, "least_direct_gap_eV": 0.88, "density_g_per_cm3": 5.34, "volume_Å3_per_atom": 24.3, "magnetic_order": "antiferromagnetic", "kind_of_order_is_decided_in_this_method": true, "net_moment_μB_per_formula_unit": 0.0, "dimensions_of_bonding": 3, "is_polar": false, "nearest_neighbours_Å": {"Mn–Se": 2.62, "Zr–Se": 2.63}, "neighbours": {"Mn": "6 Se at 2.62 to 2.84 Å [MnSe₆ octahedron]", "Zr1": "6 Se at 2.68 Å [ZrSe₆ octahedron]", "Zr2": "6 Se (2 at 2.63, 2 at 2.70 and 2 at 2.77 Å) [ZrSe₆ octahedron]", "Se1": "3 Zr (1 at 2.68 and 2 at 2.77 Å) and 1 Mn at 2.84 Å", "Se2": "1 Mn at 2.62 Å and 2 Zr at 2.63 Å", "Se3": "2 Mn at 2.65 and 2.72 Å and 2 Zr at 2.68 and 2.70 Å"}, "shortest_distances_of_other_pairs_Å": {"Zr–Zr": 3.66, "Mn–Zr": 3.75, "Mn–Mn": 3.83}, "lowest_mixture_of_other_formulas": [{"formula": "ZrSe2", "space_group": "P-3m1", "share_of_atoms": 0.692, "formation_energy_eV_per_atom": -1.57, "structure_is_from": "the Materials Project"}, {"formula": "MnSe", "space_group": "P6_3/mmc", "share_of_atoms": 0.308, "formation_energy_eV_per_atom": -0.93, "structure_is_from": "the Materials Project"}], "energy_above_that_mixture_meV_per_atom": 51}, "notes_on_the_results": {"notes": ["The crystal's relaxation moved far from the starting structure.", "Through its 6 Se, Mn shares edges with 2 Mn and 5 Zr, and corners with 3 Zr. Through its 6 Se, Zr1 shares edges with 2 Mn and 4 Zr, and corners with 6 Mn. Through its 6 Se, Zr2 shares edges with 4 Mn and 4 Zr."]}, "run_times": {"relaxation_and_ground_state": ["The learned potential PET-OMat, first guess at the structure, which DFT may not use (13 atoms): 7 s on 4 vCPUs (AMD EPYC).", "r²SCAN+rVV10 single point (13 atoms, 30 k-points, spin-polarised): 26 s on 4 vCPUs (AMD EPYC).", "r²SCAN+rVV10 single point, 24 runs (spin-polarised): from 10 s (13 atoms, 72 k-points, light settings) to 43 s (26 atoms, 72 k-points, light settings) on 16 vCPUs (AMD EPYC), summing to 8.5 min.", "r²SCAN+rVV10 relaxation, 2 runs (13 atoms, spin-polarised): 13 s (72 k-points, 2 steps) and 47 s (50 k-points, 13 steps) on 16 vCPUs (AMD EPYC).", "r²SCAN+rVV10 single point with band energies, 3 runs (26 atoms, 72 k-points, spin-polarised): from 59 s (bands at 26 k-points) to 1.7 min (bands at 87 k-points) on 16 vCPUs (AMD EPYC), summing to 3.8 min.", "Together these used 3.6 vCPU-hours."]}}